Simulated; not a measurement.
{"formula": "Sr2CaP2", "space_group": "Ibam", "property": "band gap under pressure", "method": {"name": "r²SCAN+rVV10, from cells of slightly less and more volume with the shape and atoms relaxed, at 0 K", "program": "dft", "known_error": "In our tests of r²SCAN on nine mostly stiff crystals without moments, the gap's dE/d ln V was on average 1.0 eV from the measured one and its dE/dP 7 meV per GPa, though a soft crystal's error per GPa can be many times that."}, "notes": ["The remaining notes are on the crystal's structure and ground state.", "The gap in r²SCAN+rVV10 is typically 20 to 30% too narrow, by our tests."], "structure": {"cell": {"a": 7.665, "b": 11.888, "c": 6.544}, "sites": [["Sr", "8j", 0.1401, 0.3535, 0], ["Ca", "4a", 0, 0, 0.25], ["P", "8j", 0.2471, 0.1105, 0]], "relaxed_in": "r²SCAN+rVV10", "starting_structure": "a calculated one from the Alexandria database"}, "values": {"gap_slope_with_pressure_meV_per_GPa": -59.6, "gap_slope_with_log_volume_eV": 2.44, "least_direct_gap_slope_with_log_volume_eV": 2.44, "hydrostatic_bulk_modulus_GPa": 40.9}, "ground_state": {"method": "r²SCAN+rVV10", "program": "dft", "energy_above_hull_meV_per_atom": 49, "band_gap_eV": 1.55, "magnetic_order": "none"}, "notes_on_the_results": {"notes": ["With 2% less and more volume (steps of 0.02 in ln V), and the shape and atoms relaxed, the pressure changes by +0.85 and −0.78 GPa, which is a bulk modulus of 40.9 GPa. Each 1% of volume changes a by 0.29%, b by 0.20% and c by 0.51%.", "The r²SCAN+rVV10 gap changes by −50 meV when squeezed and by +48 meV when stretched, so dE/d ln V is 2.44 eV and dE/dP is −59.6 meV per GPa.", "The gap stays direct, so the least direct gap has nearly the same slope."]}, "run_times": {"this_property": ["r²SCAN+rVV10 relaxation in a fixed cell, 6 runs (10 atoms, 144 k-points): from 6 s (1 step) to 20 s (4 steps) on 16 vCPUs, summing to 59 s.", "r²SCAN+rVV10 single point with band energies, 3 runs (10 atoms, 32 k-points, bands at 37 k-points): 8 to 14 s each on 4 vCPUs, summing to 31 s.", "Together these used 18 vCPU-minutes."]}}